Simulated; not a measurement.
{"film": "amorphous InGaZnO₄", "defect": "one added H", "method": "Plane-wave PAW DFT in VASP 6.6.1, with the potentials In_d, Ga_d_GW, Zn, O and H, at 450 eV, in a periodic amorphous cell of about 72 metal atoms, made self-consistent at the one k-point (¼, ¼, ¼). Each run begins with a rough one in PBEsol, which in a charged cell gives a BRMIX warning, as it starts from neutral atoms. Every run is a single point at a structure that r²SCAN relaxed in our DFT code, in a cell that a learned potential had quenched. A defect's structure is a minimum from a search about one site. It needn't be the lowest there, nor its charge the stable one. The cell has one defect for about 100 O, and a uniform background cancels any charge. Its O are matched to the perfect film's by the least movement, which also names any vacant site, and a distance from the defect is from the nearest of that site and its H. r²SCAN and LAK are meta-GGAs, and HSE06 is a screened hybrid. A quadrupole coupling, as NMR sees it, is C_Q = eQV_zz/h, where V_zz is the largest principal value in size of the electric field gradient at the nucleus, with the atoms at rest and no spin. η is that tensor's asymmetry, from 0 to 1, and near 1 the sign of C_Q means little. Q is 2.85783 for ²H, −25.58 for ¹⁷O, 772 for ¹¹⁵In, 107 for ⁷¹Ga and 122 for ⁶⁷Zn, in mb (Pyykkö, Mol. Phys. 116, 1328, 2018), the last good to 8%. The cores are frozen, so their polarisation is left out. The atoms described are any H, any hydroxyl's O, the nearest metal to any H on metal and, where electrons are trapped, the nearby metal or pair of metals whose spheres gain most s electrons in r²SCAN. Beside an H, those must also match the metals that hold the electrons in our DFT code. If that leaves no O or no metal, the most changed one is added, which is that within 4 Å whose 1s level the defect moves most, up or down. In, Ga and Zn count as bonded to O within 2.65, 2.35 and 2.5 Å, and to H within 2.45, 2.2 and 2.25, and H to O within 1.3.", "film's_making": "The film is modelled by 8 cubic, periodic and stoichiometric cells of 168 atoms, with no surface and no hydrogen of their own. A learned potential cooled each from a melt, at 10 K/ps from 1,900 to 700 K, at no pressure. r²SCAN relaxed the cells to zero pressure, though a cube keeps a shear stress of about 1 GPa, and aged them: it put a vacancy (neutral, and +2) or a proton at each O, or a hydride beside each metal atom, relaxed, undid that and relaxed again, and kept any form that was over 0.04 eV lower with no O–O or metal–metal bond. A wider search can still find lower ones. A sputtered or ALD film isn't made so, and its structure may differ.", "known_errors": "Against PySCF's r²SCAN with all electrons in 11 small molecules, the gradients at In, Ga and Zn were on average 10 to 12% too small with the usual potentials, and 2 to 4% with semicore ones, which free the next s and p shells. With either they were about 4% too small at O, and 3% too large at H. In four cells of amorphous InGaZnO₄, semicore potentials raised In's by 10%, Ga's by 9% and Zn's by 4%. No value here is corrected for that. In five defects' cells with the usual potentials, a cutoff of 600 eV or four k-points moved an element's in r²SCAN by under 1% on average. No larger cell was tried, and no second code has repeated a film.", "lab_check": "Against seven measured couplings of Zn, Ga and O in crystalline oxides and hydroxides, r²SCAN's median miss was 20%, which misses our bar of 15%, LAK's 20% and HSE06's 18%. r²SCAN's were 20 to 26% too small at three Ga, 43% at the one Zn, and up to 17% too large at three O. With semicore potentials, which we tried afterwards, its median miss was 18%. We found none at In or H, or in a film.", "series": "Quadrupole couplings: added H atoms in amorphous InGaZnO₄", "cell": {"name": "cell 4, site 130", "atoms_with_no_defect": "In24 Ga24 Zn24 O96", "side_Å": 12.96, "film's_density_g/cm³": 5.84}, "charge": "−1", "hydrogen_is": "H on metal", "atoms_within_4_Å_of_the_defect_or_described_below,_by_their_numbers_in_this_cell,_xyz_in_Å": "H 168: 0.00 0.00 0.00; Zn 59: 0.12 -1.03 -1.24; Ga 32: -1.10 1.26 0.06; O 107: 2.00 -1.25 -0.70; O 85: 0.29 2.41 -0.50; O 83: -1.48 0.93 1.85; O 140: -2.56 0.13 -0.50; O 130: 0.24 -2.03 1.92; Zn 70: 2.09 -1.61 1.36; O 120: -0.87 -2.69 -1.02; O 99: -0.60 -0.47 -3.00; Zn 55: 2.74 0.27 -1.67; Ga 29: -0.87 -3.12 0.78; O 124: 1.69 1.42 -2.75; Zn 66: -0.33 1.24 3.29; Zn 68: -2.51 -0.21 -2.48; In 21: -3.10 -0.42 1.68; Zn 50: 1.32 3.27 1.00; O 128: -2.34 2.82 0.09; O 166: 3.29 -0.02 1.74; Ga 30: 0.60 2.96 -2.30; O 155: -2.23 -2.47 1.89; Ga 25: -1.10 -1.79 3.35", "about_this_form": ["This form came from a search for H on metal, which usually isn't the lowest at this charge: in r²SCAN a hydroxyl beside a metal–metal bond is often lower."], "nuclei": [{"nucleus": "²H of atom 168", "is": "an H on metal", "neighbours_(and_how_many_O_each_metal_has)": "Zn at 1.62 Å (3 O), Ga at 1.68 Å (4 O); nearest O at 2.46 and 2.48 Å", "C_Q_MHz": {"r²SCAN": 0.079, "LAK": 0.082, "HSE06": 0.081}, "η": {"r²SCAN": 0.38, "LAK": 0.37, "HSE06": 0.39}}, {"nucleus": "¹⁷O of atom 85", "is": "the most changed O within 4 Å", "neighbours_(and_how_many_O_each_metal_has)": "Ga at 1.89 Å (4 O), Ga at 1.91 Å (5 O), Zn at 2.02 Å (4 O)", "from_the_defect_Å": 2.48, "in_the_perfect_film": "Ga at 1.82 Å (4 O), Ga at 1.96 Å (5 O), Zn at 2.06 Å (4 O)", "moved_from_there_Å": 0.48, "in_the_perfect_film_in_r²SCAN": {"C_Q_MHz": 4.9, "η": 0.48}, "C_Q_MHz": {"r²SCAN": 5.52, "LAK": 5.31, "HSE06": 5.6}, "η": {"r²SCAN": 0.12, "LAK": 0.11, "HSE06": 0.14}}, {"nucleus": "⁶⁷Zn of atom 59", "is": "the nearest metal to an H on metal", "neighbours": "O at 1.94, 1.97 and 1.98 Å; H at 1.62 Å; nearest metal Ga at 2.91 Å", "from_the_defect_Å": 1.62, "in_the_perfect_film": "O at 1.87, 1.90 and 1.91 Å; nearest metal Zn at 2.94 Å", "moved_from_there_Å": 0.25, "in_the_perfect_film_in_r²SCAN": {"C_Q_MHz": 53.4, "η": 0.22}, "C_Q_MHz": {"r²SCAN": -13.2, "LAK": -13.5, "HSE06": -13.6}, "η": {"r²SCAN": 0.83, "LAK": 0.82, "HSE06": 0.81}}], "other_atoms_within_4_Å": {"columns": "the atom (and its neighbours), its distance from the defect in Å, C_Q in MHz in the perfect film in r²SCAN, the same here in r²SCAN, LAK and HSE06, and η here in r²SCAN", "rows": ["Ga 32 (4 O and 1 H, was 4 O) 1.68 15.7 14.3 14.4 14.8 0.55", "O 107 (InZn3) 2.46 -2.34 2.23 2.03 2.34 0.73", "O 83 (InGaZn2, was InGaZn) 2.54 4.00 3.50 3.28 3.64 0.08", "O 140 (In2GaZn) 2.61 2.51 1.95 1.89 1.94 0.03", "O 130 (Ga2Zn) 2.81 5.38 5.23 4.90 5.41 0.59", "Zn 70 (5 O) 2.97 -16.2 -12.2 12.5 -12.6 0.99", "O 120 (In2GaZn) 3.01 -2.89 -3.09 -3.00 -3.20 0.38", "O 99 (GaZn3, was GaZn2) 3.09 4.12 3.46 3.29 3.57 0.68", "Zn 55 (4 O) 3.22 22.3 24.1 24.4 24.4 0.35", "Ga 29 (4 O) 3.33 14.6 15.9 16.2 16.4 0.64", "O 124 (Ga2Zn) 3.53 3.70 4.10 3.72 4.27 0.33", "Zn 66 (4 O) 3.53 23.9 34.5 35.3 34.9 0.35", "Zn 68 (4 O) 3.54 -18.4 -17.9 -18.2 -18.7 0.62", "In 21 (6 O) 3.55 230 235 232 248 0.77", "Zn 50 (4 O) 3.66 -25.4 -28.3 -28.4 -29.1 0.70", "O 128 (InGa2Zn) 3.66 2.96 -3.16 -3.04 -3.29 0.52", "O 166 (InGaZn) 3.72 5.10 5.04 4.59 5.31 0.82", "Ga 30 (5 O) 3.80 15.3 8.0 8.0 8.3 0.22", "O 155 (InGa3) 3.83 2.05 1.90 1.81 1.98 0.34", "Ga 25 (5 O) 3.95 16.6 14.4 14.4 14.8 0.48"]}, "run_times": ["r²SCAN ground state, with core levels and field gradients, in VASP, 2 runs (168 to 169 atoms): 1,557 to 1,881 s each on 16 vCPUs (AMD EPYC, Intel Xeon).", "LAK ground state, with core levels and field gradients, in VASP (169 atoms): 603 s on 16 vCPUs (Intel Xeon).", "HSE06 ground state, with core levels and field gradients, in VASP (169 atoms): 2,847 s on 16 vCPUs (AMD EPYC)."]}